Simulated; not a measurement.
{"formula": "MnRh5In4", "space_group": "P4/mmm", "property": "optical response and colour of a metal", "method": {"name": "r²SCAN", "program": "dft", "known_error": "In our tests on 21 metals, its reflectance near 633 nm missed the measured one by 4 percentage points in the median, but by 19 to 28 in copper, TiN and AuAl₂, and in an earlier test by 38 in VN."}, "notes": ["The spectrum is that of independent particles, without local fields or spin–orbit coupling. The free electrons' damping isn't calculated, but taken as 0.1 eV. The transitions between bands are smeared by 0.1 eV, and their lifetimes, which would smooth peaks and dips, are left out.", "A reflectance is a flat surface's at normal incidence, and the colour is that of its mirror reflection in daylight. They and ε are means over polarisations. The film is free-standing and has that mean ε, and the sunlight is AM1.5G. The sphere is far smaller than the wavelength, and a value for a range is a mean over photon energy.", "These are the figures of the magnetic order that is given, and can change much with that order. The plasma energy and colour can be far off if the moments are false.", "The lowest plasmon is taken as the first energy at which ε₁ rises through zero with an ε₂ under 2, or under 5 if that zero is sharp. The strongest peak of energy loss can lie far higher. Over 8 eV ε₁ often grazes zero, so the plasmon can be many eV wide, and another zero could have counted. Its energy hasn't been tested against measurement.", "The remaining notes are on the crystal's structure and ground state.", "r²SCAN can give a metal moments that are too large, or that the real one lacks, and can choose the wrong order."], "values": {"unscreened_plasma_energy_of_free_electrons_eV": 4.01, "least_unscreened_plasma_energy_over_polarisations_eV": 3.53, "polarisation_of_plasmon_and_onset": "across c", "lowest_plasmon_eV": 12.71, "interband_onset_eV": null, "reflectance_percent": {"450 nm": 44, "550 nm": 51, "633 nm": 55, "650 nm": 55}, "permittivity_at_633_nm": {"ε1": -1.7, "ε2": 20}, "interband_ε2": {"0.5 eV": 33, "0.75 eV": 33, "1 eV": 31, "1.25 eV": 25, "1.5 eV": 23, "2 eV": 19, "3 eV": 11, "5 eV": 10}, "plasmonic_quality_−ε1/ε2_at_633_nm": 0.09, "colour_CIELAB": {"L*": 77, "a*": 1, "b*": 8, "C*": 8}, "sunlight_absorbed_by_an_opaque_piece_percent": 45, "daylight_through_a_10_nm_film_percent": 29, "width_of_hyperbolic_range_eV": 0.0, "absorption_of_a_small_sphere_in_water_um2_per_um3": {"400 to 700 nm": 19, "700 to 1350 nm": 5.7}, "mean_interband_ε2_from_800_to_2500_nm": 29}, "structure": {"cell": {"a": 3.179, "c": 15.816}, "sites": [["Mn", "1a", 0, 0, 0], ["Rh", "1d", 0.5, 0.5, 0.5], ["Rh", "2h", 0.5, 0.5, 0.0937], ["Rh", "2h", 0.5, 0.5, 0.2967], ["In", "2g", 0, 0, 0.192], ["In", "2g", 0, 0, 0.3976]], "relaxed_in": "r²SCAN", "starting_structure": "a calculated one from the Alexandria database"}, "ground_state": {"method": "r²SCAN", "program": "dft", "energy_above_hull_meV_per_atom": 17, "magnetic_order": "ferromagnetic"}, "notes_on_the_results": {"notes": ["The free electrons' plasma energy is 4.01 eV (4.2 across c and 3.5 along c). The plasmon is given for light polarised across c, where the crystal conducts best. That polarisation's ε₁ first rises through zero at 0.96 eV, but with an ε₂ of 28 that is too damped to count as a plasmon. The lowest zero that is sharp, or has little loss, is the plasmon at 12.71 eV.", "Up to 8 eV, the mean ε₂ of the transitions between bands has local peaks of 10 at 5.2 eV and 9.2 at 6.9 eV. For light polarised across c, the ε₂ of the transitions between bands is already over 1 at 0.3 eV, the lowest energy that is looked at, so no onset is given. A clear window, in which it stays under 1 just above the plasmon, is looked for only where the plasmon lies under 5 eV.", "Between 0.5 and 5 eV, a small sphere of it in water absorbs with its most prominent peak at 4.33 eV, where its cross-section for each volume is 41 μm² per μm³ and ε is 1.5 + 7.9i for the polarisation that absorbs most. The sphere's plasmon needs ε₁ near −3.5 and a small ε₂.", "From 0.97 eV to 1.39 eV, ε₁ is negative for one polarisation and positive for another, and that is the widest of several such stretches. But to count as hyperbolic it has to be larger in size than ε₂ in both, and no such range is 0.05 eV wide. Within that stretch it comes nearest at 1.21 eV, where ε is 2.8 + 27i across c and −5.3 + 26i along c."]}, "run_times": {"this_property": ["r²SCAN single point with independent-particle optics (10 atoms, 576 k-points, 288-point k-mesh for the optics, 160 bands, k·p interpolation between the k-points, spin-polarised): 78 s on 16 vCPUs (AMD EPYC)."]}}